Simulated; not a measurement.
{"formula": "TiPd4Al5", "space_group": "P4/mmm", "property": "lattice thermal conductivity", "of": {"temperature_K": 300}, "method": {"name": "the phonons' Boltzmann equation with three-phonon, four-phonon and isotope scattering but none by electrons, and wave-like tunnelling between branches, on forces from r²SCAN", "program": "The DFT code, phono3py 4.13 and FourPhonon 1.3, with our own scripts for the force constants", "known_error": "In our test on six metals, against the lattice's part in published calculations that have the electrons' scattering, three came within 15% and three were about 2 to 4 times too high, and four carbides and nitrides that we checked for their high values were 4 to 9 times too high."}, "notes": ["The crystal is taken as perfectly ordered, and any mixing of its elements on one kind of site, as in a solid solution, would usually lower the conductivity, and greatly if their masses differ widely.", "The conductivity is a mean over directions, for the perfect lattice as it is at 0 K, whether or not that survives to this temperature.", "The force constants were fitted to the forces in 82 randomly displaced supercells, without the long-range forces of Born charges, which need a gap.", "In r²SCAN the crystal has no gap, or one of under 0.1 eV. Heat that electrons carry, which is most of a good metal's, is left out, and so is their scattering of phonons. In our test, InAs, InSb and black phosphorus, whose calculated gaps are under 0.1 eV, came within 13% of their measured conductivities. Cu, TiC and θ-TaN came within 15% of the lattice's part in published calculations that have that scattering, but W was 4 times as high. Al was about 2 to 3.5 times as high as published even without it.", "The strongest bonds set the cubic forces' share, which says little of a loosely held atom.", "The carriers' medians are weighted by the heat that each mode carries, and that of the free path needn't be the product of the other two. These medians follow whichever modes still carry the heat, so more scattering can raise them.", "Branches are counted from the lowest at each wavevector.", "The phonons' mesh has 867 wavevectors, and a listed mode's share of the heat is that of all its equivalent wavevectors together. The modes nearest Γ also stand for the longer waves that the mesh misses, so their shares, and those of the lowest frequencies, depend on the mesh. The four-phonon rates are sampled at random, so the lifetime and share of a mode that is scattered mostly that way can be far off.", "Tunnelling between branches is in the conductivity, and is left out of the shares of the heat and of the medians. Tunnelling isn't calculated again for any figure in grains, with one isotope or without four-phonon scattering.", "The grains' walls are taken to scatter every phonon.", "The heat capacity and the diffusivity too are the vibrations' alone.", "The supercells' electrons are smeared by 0.2 eV, which weakens any anomaly that comes from the Fermi surface.", "Wavevectors q are in the reciprocal axes of the conventional cell."], "values": {"conductivity_W_per_m_K": 3.9, "conductivity_by_axis_W_per_m_K": {"a": 4.6, "b": 4.6, "c": 2.5}, "isotopically_pure_conductivity_W_per_m_K": 4.0, "conductivity_in_100_nm_grains_W_per_m_K": 3.1, "lattice_thermal_diffusivity_mm2_per_s": 1.5, "isochoric_heat_capacity_MJ_per_m3_K": 2.6, "heat_carriers": {"median_free_path_nm": 9.1, "median_speed_km_per_s": 1.9, "median_lifetime_ps": 5.6, "percent_of_heat_capacity_that_carries_half_the_heat": 3.4}, "frequency_below_which_heat_is_carried_cm-1": {"50%": 79, "90%": 265}, "percent_of_heat_by_frequency_cm-1": {"0 to 50": 28, "50 to 100": 34, "100 to 150": 16, "150 to 200": 4, "200 to 250": 4, "250 to 300": 12, "over 300": 1}, "percent_of_heat_by_branch": {"1": 11, "2": 9, "3": 18, "4": 6, "5": 10, "6": 5, "7 to 30": 41}, "modes_that_carry_the_most_heat": [{"branch": 3, "at": "q = (1/17, 0, 0)", "equivalent_wavevectors": 4, "frequency_cm-1": 37, "speed_km_per_s": 5.3, "lifetime_ps": 34, "percent_of_heat": 6.3}, {"branch": 3, "at": "q = (0, 0, 1/3)", "equivalent_wavevectors": 2, "frequency_cm-1": 36, "speed_km_per_s": 4.6, "lifetime_ps": 60, "percent_of_heat": 4.7}, {"branch": 5, "at": "q = (1/17, 0, 1/3)", "equivalent_wavevectors": 8, "frequency_cm-1": 58, "speed_km_per_s": 4.9, "lifetime_ps": 12, "percent_of_heat": 3.2}, {"branch": 1, "at": "q = (1/17, 0, 0)", "equivalent_wavevectors": 4, "frequency_cm-1": 22, "speed_km_per_s": 3.4, "lifetime_ps": 35, "percent_of_heat": 2.5}, {"branch": 2, "at": "q = (1/17, 0, 1/3)", "equivalent_wavevectors": 8, "frequency_cm-1": 34, "speed_km_per_s": 3.3, "lifetime_ps": 12, "percent_of_heat": 1.6}, {"branch": 2, "at": "q = (1/17, 0, 0)", "equivalent_wavevectors": 4, "frequency_cm-1": 23, "speed_km_per_s": 3.5, "lifetime_ps": 19, "percent_of_heat": 1.5}, {"branch": 5, "at": "q = (1/17, 1/17, 1/3)", "equivalent_wavevectors": 8, "frequency_cm-1": 68, "speed_km_per_s": 3.7, "lifetime_ps": 10.0, "percent_of_heat": 1.4}, {"branch": 5, "at": "q = (2/17, 0, 0)", "equivalent_wavevectors": 4, "frequency_cm-1": 70, "speed_km_per_s": 4.1, "lifetime_ps": 13, "percent_of_heat": 1.0}], "heat_capacity_weighted_anharmonic_linewidth_percent_of_frequency": 1.5, "cubic_forces_at_classical_thermal_displacements_percent_of_harmonic": 20, "four_phonon_percent_of_heat_carrying_phonons_scattering": 24, "tunnelling_percent_of_conductivity": 5}, "structure": {"cell": {"a": 2.998, "c": 16.244}, "sites": [["Ti", "1a", 0, 0, 0], ["Pd", "2g", 0, 0, 0.2108], ["Pd", "2g", 0, 0, 0.403], ["Al", "1d", 0.5, 0.5, 0.5], ["Al", "2h", 0.5, 0.5, 0.1141], ["Al", "2h", 0.5, 0.5, 0.3069]], "relaxed_in": "r²SCAN", "starting_structure": "a calculated one from the Alexandria database"}, "ground_state": {"method": "r²SCAN", "program": "dft", "energy_above_hull_meV_per_atom": 33, "magnetic_order": "none"}, "notes_on_the_results": {"notes": ["The conductivity would be 49% higher without four-phonon scattering, and 3% lower in the relaxation-time approximation. The rise without four-phonon scattering is more than those collisions' share suggests, partly since it rests on modes with little other scattering, which are sampled coarsely.", "Our own correction for the longest sound waves, which phono3py's mesh samples poorly, gives 10% of the conductivity.", "A separate calculation of its harmonic spectrum, by frozen waves, found no imaginary mode at its own wavevectors."]}, "run_times": {"this_property": ["Drawing of randomly displaced supercells: 1 s on 4 vCPUs (AMD EPYC).", "r²SCAN single point, 86 runs: from 24 s (30 atoms, 48 k-points) to 3.0 min (50 atoms, 75 k-points) on 16 vCPUs, summing to 88 min.", "phono3py and FourPhonon, phonon Boltzmann transport with three-phonon scattering and randomly sampled four-phonon processes, after a fit of force constants to given forces (10 atoms, 867 three-phonon q-points): 4.0 min on 16 vCPUs (AMD EPYC).", "Together these used 25 vCPU-hours."]}}